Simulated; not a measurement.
{"formula": "Cu2ReCl6", "space_group": "R-3", "property": "refractive index and optical absorption", "method": {"name": "r²SCAN+rVV10 by independent particles, moved to HSE06's gap, without excitons, local fields, phonons or spin–orbit coupling", "program": "dft", "known_error": "We have no test on magnets, and in our tests on 54 other crystals with direct gaps over 1.2 eV, it missed the refractive index measured below the gap by 3% on average."}, "notes": ["Spin–orbit coupling, which is left out, may change the gap and this spectrum.", "The onsets share the error of HSE06's gap. In our one test on a magnet of a 4d or 5d metal HSE06's gap was about 2 eV wider than the measured one, and in 44 magnetic insulators of 3d metals it missed by 0.7 eV on average.", "The remaining notes are on the crystal's structure and ground state.", "r²SCAN binds monovalent Cu in halides too weakly against divalent Cu and the metal, by 0.3 to 0.5 eV for each Cu atom in our tests against measurement. So it makes the real CuCl, CuBr and CuI unstable, and halides with less Cu too stable.", "Without a U, the gap in r²SCAN+rVV10 of a compound with moments on an open d shell can be several times too narrow.", "The magnetic orders were compared without spin–orbit coupling, which is strong on Re, and can change which is lowest.", "r²SCAN+rVV10 can choose the wrong magnetic order, or give one to a crystal that really has none."], "caution": "Some of these results are doubtful; see the notes after them.", "structure": {"cell": {"a": 6.192, "c": 17.182}, "sites": [["Cu", "6c", 0, 0, 0.2563], ["Re", "3a", 0, 0, 0], ["Cl", "18f", 0.0182, 0.3189, 0.0807]], "relaxed_in": "r²SCAN+rVV10", "starting_structure": "a guess, made by putting other elements into another crystal's structure, and relaxing or resizing it with learned potentials"}, "values": {"refractive_index_at_long_wavelengths": 2.3, "electronic_permittivity": 5.27, "refractive_index_at_589_nm": 2.75, "refractive_index_at_589_nm_by_polarisation": {"across c": 2.94, "along c": 2.35}, "birefringence_at_long_wavelengths": 0.285, "birefringence_at_589_nm": 0.596, "abbe_number": null, "onset_of_direct_absorption_at_1_per_μm_eV": 2.3, "onset_above_band_gap_eV": 0.16, "onset_of_direct_absorption_at_10_per_μm_eV": 2.42, "direct_absorption_at_589_nm_per_μm": 0, "efficiency_of_an_ideal_solar_cell_0.5_μm_thick_by_direct_absorption_percent": 15.2}, "ground_state": {"method": "r²SCAN+rVV10", "program": "dft", "energy_above_hull_meV_per_atom": 26, "magnetic_order": "antiferromagnetic"}, "notes_on_the_results": {"notes": ["Every transition is moved up by 1.20 eV, which makes the least direct gap 2.28 eV, as in HSE06. The band gap in HSE06 is 2.14 eV, and without phonons nothing is absorbed between the two.", "The transition across r²SCAN+rVV10's least direct gap is weak: its Kane energy 2|p|²/m is 0.02 eV, as a mean over polarisations (0.00 across c and 0.07 along c). No transition at that point up to 3.0 eV higher has a mean Kane energy of 1 eV.", "The polarisations' onsets lie close together: their spread, from where one reaches 1 per μm to where all do, is 0.06 eV.", "Up to 9 eV, the mean ε₂, smoothed by 0.1 eV, has peaks of 9.7 at 2.6 eV, 3.2 at 4.8 eV, 4.9 at 7.9 eV and 3.8 at 8.7 eV.", "The mean index rises by 0.9109 from 656 to 486 nm, for an Abbe number of 1.9, which doesn't count, since the crystal absorbs at or near those wavelengths.", "Sunlight (AM1.5G) offers 11.6 mA/cm² above the band gap of 2.14 eV, of which a film 500 nm thick on a mirror, with no reflection at its front, absorbs 9.0 by direct transitions. With only the radiative loss of a perfect absorber with that gap, a film's efficiency would be 15.2%. That is as uncertain as the absorption near the edge.", "The shift exceeds the gap that it corrects, so the strength of the absorption near the edge is uncertain. Where that absorption is strong, the index is uncertain too, even at long wavelengths. In a magnet one shift for all transitions is crude, and those within an ion's own shell, which colour many such crystals, are missing. Its magnetic order, with its orbitals, has less symmetry than the given structure, and so adds to any difference between polarisations. Domains, or warmth, would average that part out. Local fields would lower the index and the absorption most for light polarised perpendicular to its layers. In our tests on four layered semiconductors, that index less the one within the layers was 0.2 to 0.6 too high, so a large birefringence may be half the real one, and a small one many times too small or of the wrong sign. If p, d or f levels of Re form a band edge, spin–orbit coupling mixes them, which can brighten a weak or forbidden transition, though not one that parity forbids.", "The order of its spins splits polarisations that the given structure makes alike, so the spread of the onsets is unsure, and the birefringence may owe something to that order.", "The remaining notes are on the crystal's structure and ground state.", "A non-collinear magnetic order, of which none was calculated, is likely to be lower.", "In its magnetic order, a distortion strains the crystal by up to 0.3% and shifts atoms by up to 0.02 Å, which is averaged out in the structure that is given."]}, "run_times": {"this_property": ["HSE06 single point with band energies (18 atoms, 18 k-points, bands at 7 k-points, spin-polarised): 76 s on 16 vCPUs (Intel Xeon).", "r²SCAN+rVV10 single point with independent-particle optics (18 atoms, 96 k-points, 48-point k-mesh for the optics, 178 bands, k·p interpolation between the k-points, spin-polarised): 86 s on 16 vCPUs (Intel Xeon).", "r²SCAN+rVV10 single point with independent-particle optics (18 atoms, 96 k-points, 1 k-point for the optics, 36 empty bands, spin-polarised): 99 s on 16 vCPUs (Intel Xeon).", "Together these used 70 vCPU-minutes."]}}